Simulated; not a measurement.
{"formula": "Pd6Ag5Al", "space_group": "Cmmm", "property": "plasma frequency and Fermi velocity", "method": {"name": "r²SCAN", "program": "The DFT code and BoltzTraP2 26.3.1", "known_error": "In our tests on 28 metals, its plasma frequencies missed the measured ones by 13% in the median and were mostly too high, most of all in the magnets Fe and FeSn, at 1.7 and 2.6 times the measured."}, "notes": ["BoltzTraP2 interpolated the bands from 478 irreducible k-points. The sums over the Fermi surface are at 300 K, without spin–orbit coupling. The plasma frequency is Drude's, unscreened. All electrons are taken to have one mean free path λ, which isn't calculated. Correlations that make electrons heavier are left out."], "structure": {"cell": {"a": 4.44, "b": 13.343, "c": 6.389}, "sites": [["Pd", "4k", 0, 0, 0.2715], ["Pd", "8n", 0, 0.3445, 0.261], ["Ag", "2b", 0.5, 0, 0], ["Ag", "4i", 0, 0.1699, 0], ["Ag", "4j", 0, 0.1744, 0.5], ["Al", "2c", 0.5, 0, 0.5]], "relaxed_in": "r²SCAN", "starting_structure": "a calculated one from the Alexandria database"}, "values": {"plasma_frequency_eV": 5.44, "rms_fermi_velocity_1e5_m_per_s": 9.75, "resistivity_times_mean_free_path_1e-16_ohm_m2": 16.6, "lowest_plasma_frequency_eV": 5.29, "highest_plasma_frequency_eV": 5.57, "resistivity_times_mean_free_path_along_best_axis_1e-16_ohm_m2": 16.1, "resistivity_times_mean_free_path_along_worst_axis_1e-16_ohm_m2": 17.7}, "ground_state": {"method": "r²SCAN", "program": "dft", "energy_above_hull_meV_per_atom": 22, "magnetic_order": "none"}, "notes_on_the_results": {"notes": ["The plasma frequency is 5.57 eV along b, 5.45 along c and 5.29 along a, with a root mean square of 5.44. On their own k-mesh, these sums have 0.19 states per eV and atom at the Fermi level.", "The resistivity times λ is 16.1 × 10⁻¹⁶ Ω m² along b, 16.1 along c and 17.7 along a, with a harmonic mean of 16.6."]}, "run_times": {"this_property": ["r²SCAN single point with band energies, 5 runs (12 atoms, 216 k-points): from 10 s (bands at 192 k-points) to 26 s (bands at 478 k-points) on 16 vCPUs (AMD EPYC), summing to 85 s.", "BoltzTraP2, band interpolation and Boltzmann transport, 3 runs (12 atoms, 5 bands): from 7 s (192 irreducible k-points) to 10 s (478 irreducible k-points) on 4 vCPUs, summing to 25 s.", "Together these used 24 vCPU-minutes."]}}